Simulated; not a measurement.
{"material": "amorphous SiO₂/largely crystalline HfO₂ with an oxide layer of 75% B and 25% Nb", "family": "dipole layers between amorphous silica and largely crystalline hafnia", "design": {"dopant": "Nb", "codopant": "B", "share": 75}, "added_cations_1e14_per_cm2": {"B": 5.44, "Nb": 1.81}, "method": "Learned potentials made this structure. NEP89 quenched the two films, and PET-MAD relaxed them, and then, with every mass set to 25 u, melted the middle of the stack at 5000 K, held it at 3200 K for 4.5 ps, cooled it to 1400 K in 9 ps and then to 100 K, and relaxed it. r²SCAN at 500 eV (PAW, Γ point, dipole correction) then relaxed it for up to 12 steps, towards 0.12 eV/Å. Atoms tagged 0 stayed where the potentials put them, and those tagged 2 moved as one body. The undoped stacks' and crystalline oxides' values were calculated beforehand in the DFT code, with the same PAW files. A threshold shift is the vacuum step of a blank, which is the same stack with a layer of HfO₂, less this stack's.", "check_against_measurements": "This method missed its check: for six elements, differences between mean shifts were 0.32 V off, where 0.25 was allowed and predicting no change gives 0.44. That supports a large change's direction, and not its size. The other quantities are unchecked. No measured shift was compared for B. No measured shift was compared for Nb.", "limits": "There is no silicon channel, gate metal or fixed charge, and the layer was put at the interface by hand. The potentials have no explicit long-range electrostatics. PET-MAD's energies favour large dipoles more than r²SCAN's do, so it probably exaggerates differences between layers. The slab's free faces can set its gap. The melt's height is fixed by an assumed volume for each oxide, which the added thickness mostly repeats.", "note": "This is one small glass. Its step scatters from glass to glass by 0.6 to 1.2 V, depending on the layer, so only the mean of many is a prediction. A state's shares are as the DFT code divides it among the atoms, and another division would give other shares.", "zero_of_the_shifts": "The blank only adds HfO₂ to HfO₂, which should shift nothing, yet its vacuum step lies 0.26 ± 0.05 V from that of the stack with no layer, for an unknown cause. So the zero of these shifts is unsure by about that much, and those from the blank were mostly more negative than the measured ones. This layer's mean shift is negative from the blank and positive from the stack with no layer, so the calculation doesn't show which way it moves a threshold.", "threshold_shift_of_all_cells_V": {"mean": -0.099, "standard_error": 0.079, "cells": 126, "mean_from_the_stack_with_no_layer": 0.168}, "r2SCAN": {"vacuum_step_hafnia_less_silica_eV": 0.098, "slab_gap_eV": 2.933, "highest_filled_state_shares": {"Si": 0.0, "O": 0.96, "Hf": 0.04, "B": 0.0, "Nb": 0.0}, "lowest_empty_state_shares": {"Si": 0.02, "O": 0.33, "Hf": 0.01, "B": 0.02, "Nb": 0.63}, "threshold_shift_V": -1.95, "largest_force_left_eV_per_angstrom": 0.08, "dopants": {"B": {"effective_coordination_number": 3.08, "oxygen_bond_angstrom": 1.383, "share_of_its_oxygens_on_Si": 0.17, "share_of_its_oxygens_on_Hf": 0.56}, "Nb": {"effective_coordination_number": 4.29, "oxygen_bond_angstrom": 1.885, "share_of_its_oxygens_on_Si": 0.4, "share_of_its_oxygens_on_Hf": 0.2}}, "Si_O_Si_bridges": 43, "oxygens_on_one_Si": 10, "O_O_bonds": 0}, "structure_from_the_learned_potentials": {"cell_angstrom": [10.5, 10.5, 29.0], "elements": "Si Si Si O O O O O Si O O O O O O O O O Si O Si O O O Si O O O O O Si O Si O O Si Si O Si Si Si O O O Si O O O Si O O Si O Si Si O O O O O O O O Si O O O Si Si O Si Si Hf O O Hf Hf O Hf O O O O O O Hf O Hf O Hf Hf O O Hf Hf O O O O Hf O O Hf O O O O Hf Hf Hf O Hf O O O O O Hf O O O O O Hf O Hf Hf O Hf O O O Hf O Hf O O O O O Hf O O O B O O Nb O O O O B O B B B O O B Nb O O O O O", "tags": "1010001100100101101101001010101101011000111101100110110100011001010110001221222122211212222212121222111211211122111121211121212211112222212111211111111111111111111111", "positions_angstrom": [[3.665, 8.139, 15.594], [5.356, 6.507, 5.905], [5.496, 1.636, 9.233], [4.18, 5.397, 5.744], [1.628, 4.806, 5.672], [1.114, 8.47, 7.839], [4.897, 2.606, 10.377], [4.454, 3.784, 12.74], [8.049, 5.33, 6.117], [6.78, 2.412, 8.57], [7.942, 8.164, 15.896], [6.089, 2.103, 6.053], [2.906, 4.525, 7.968], [2.082, 2.572, 12.646], [0.042, 10.028, 6.04], [8.977, 3.341, 11.746], [6.232, 4.615, 14.684], [6.75, 5.894, 5.312], [3.133, 5.547, 9.212], [5.576, 9.46, 12.203], [1.043, 8.726, 6.247], [5.516, 8.107, 9.809], [2.514, 9.02, 5.688], [9.442, 9.755, 8.373], [0.333, 1.93, 9.482], [4.476, 9.098, 7.591], [3.417, 9.23, 10.684], [7.927, 3.803, 6.625], [1.935, 10.312, 12.47], [8.487, 1.21, 6.822], [9.81, 4.352, 10.799], [1.524, 1.36, 10.419], [0.017, 8.71, 8.997], [0.032, 5.403, 11.82], [3.513, 2.834, 6.031], [1.368, 1.28, 12.058], [9.065, 1.731, 11.591], [0.571, 7.324, 5.586], [4.574, 1.642, 6.404], [4.758, 7.742, 8.425], [5.022, 3.997, 11.154], [9.389, 1.407, 10.043], [5.664, 0.211, 9.972], [6.509, 4.273, 11.833], [0.358, 5.767, 6.026], [0.341, 3.52, 9.828], [0.769, 9.338, 10.262], [5.62, 6.753, 7.488], [9.351, 6.058, 8.551], [1.939, 5.692, 10.266], [8.848, 5.059, 9.71], [4.083, 9.208, 6.01], [4.403, 5.127, 10.192], [1.481, 6.119, 11.752], [9.804, 0.37, 7.244], [9.727, 7.381, 9.395], [4.896, 7.964, 5.286], [0.142, 5.61, 7.646], [4.504, 1.344, 8.009], [1.517, 1.993, 15.208], [7.716, 0.956, 11.958], [0.369, 1.413, 7.949], [4.37, 0.25, 5.587], [6.065, 3.783, 13.356], [9.456, 5.36, 5.29], [1.55, 7.703, 11.989], [3.315, 7.041, 8.592], [1.943, 9.136, 11.357], [5.022, 9.4, 10.664], [8.207, 6.273, 7.437], [3.06, 4.377, 6.345], [7.349, 2.369, 7.034], [2.916, 0.96, 16.33], [9.844, 5.178, 23.658], [6.347, 7.985, 23.713], [6.628, 1.599, 18.141], [1.097, 9.136, 23.282], [9.846, 10.428, 23.659], [8.094, 3.886, 23.287], [1.799, 1.637, 17.949], [1.096, 7.666, 21.892], [1.094, 5.142, 21.7], [2.844, 5.179, 23.653], [7.95, 3.018, 18.851], [8.046, 9.295, 13.813], [2.846, 1.303, 22.183], [5.388, 3.302, 18.498], [8.098, 9.135, 23.286], [6.342, 2.736, 23.714], [6.345, 1.299, 22.189], [1.095, 3.886, 23.282], [8.093, 2.415, 21.9], [4.169, 1.813, 14.819], [2.846, 6.552, 22.184], [8.015, 4.991, 19.387], [4.604, 10.392, 21.701], [6.575, 10.051, 17.498], [2.846, 7.989, 23.709], [4.601, 5.143, 21.702], [4.596, 3.886, 23.284], [7.143, 5.352, 17.594], [10.019, 4.176, 19.421], [3.438, 2.682, 18.732], [8.096, 7.665, 21.898], [2.374, 4.336, 18.846], [0.775, 6.005, 17.67], [8.095, 5.139, 21.703], [2.413, 5.34, 16.806], [0.969, 10.26, 19.417], [5.655, 4.373, 16.687], [4.598, 7.667, 21.895], [9.843, 1.3, 22.186], [3.055, 1.261, 20.125], [10.18, 8.779, 19.649], [5.254, 8.294, 18.96], [4.388, 5.708, 17.645], [8.095, 10.39, 21.704], [9.905, 2.424, 18.433], [6.345, 5.176, 23.661], [2.736, 6.611, 20.091], [5.966, 0.264, 14.906], [3.615, 5.286, 14.896], [1.094, 10.392, 21.7], [2.908, 3.371, 14.241], [9.849, 7.988, 23.71], [4.433, 10.17, 19.586], [4.599, 9.136, 23.284], [1.093, 2.415, 21.892], [0.971, 5.606, 19.53], [5.197, 7.974, 16.152], [4.372, 0.9, 17.841], [6.418, 6.068, 20.102], [6.347, 6.55, 22.187], [4.596, 2.417, 21.894], [9.845, 6.551, 22.185], [6.346, 10.426, 23.662], [2.847, 10.429, 23.652], [2.477, 5.574, 12.942], [2.844, 2.738, 23.708], [2.697, 9.352, 19.176], [4.597, 6.482, 19.431], [10.224, 2.97, 16.523], [9.846, 2.738, 23.711], [9.529, 6.553, 19.922], [9.258, 7.861, 19.389], [3.556, 7.515, 14.031], [6.319, 2.191, 13.728], [6.748, 10.489, 13.252], [0.139, 10.334, 17.514], [6.103, 0.936, 19.932], [10.298, 1.237, 12.505], [3.496, 3.403, 16.627], [8.43, 9.184, 15.166], [10.207, 1.274, 20.006], [3.244, 6.203, 13.943], [5.631, 1.69, 15.011], [0.746, 3.063, 15.702], [8.608, 0.997, 17.566], [9.171, 10.194, 15.648], [9.473, 0.113, 16.935], [6.681, 8.308, 17.358], [1.293, 4.279, 15.289], [8.13, 7.958, 18.642], [2.631, 7.261, 16.421], [3.171, 9.673, 15.637], [6.148, 2.342, 16.182]]}, "structure_after_r2SCAN": {"cell_angstrom": [10.5, 10.5, 29.0], "elements": "Si Si Si O O O O O Si O O O O O O O O O Si O Si O O O Si O O O O O Si O Si O O Si Si O Si Si Si O O O Si O O O Si O O Si O Si Si O O O O O O O O Si O O O Si Si O Si Si Hf O O Hf Hf O Hf O O O O O O Hf O Hf O Hf Hf O O Hf Hf O O O O Hf O O Hf O O O O Hf Hf Hf O Hf O O O O O Hf O O O O O Hf O Hf Hf O Hf O O O Hf O Hf O O O O O Hf O O O B O O Nb O O O O B O B B B O O B Nb O O O O O", "tags": "1010001100100101101101001010101101011000111101100110110100011001010110001221222122211212222212121222111211211122111121211121212211112222212111211111111111111111111111", "positions_angstrom": [[3.377, 7.986, 15.634], [5.356, 6.507, 5.905], [5.5, 1.634, 9.233], [4.18, 5.397, 5.744], [1.628, 4.806, 5.672], [1.114, 8.47, 7.839], [4.889, 2.577, 10.388], [4.309, 3.716, 12.746], [8.049, 5.33, 6.117], [6.78, 2.412, 8.57], [7.607, 8.056, 15.916], [6.089, 2.103, 6.053], [2.906, 4.525, 7.968], [1.924, 2.533, 12.642], [0.042, 10.028, 6.04], [8.958, 3.312, 11.74], [5.978, 4.512, 14.775], [6.75, 5.894, 5.312], [3.147, 5.536, 9.218], [5.468, 9.478, 12.177], [1.043, 8.726, 6.247], [5.507, 8.102, 9.81], [2.514, 9.02, 5.688], [9.442, 9.755, 8.373], [0.282, 1.916, 9.487], [4.476, 9.098, 7.591], [3.388, 9.288, 10.587], [7.927, 3.803, 6.625], [1.914, 10.27, 12.457], [8.487, 1.21, 6.822], [9.771, 4.332, 10.788], [1.458, 1.319, 10.418], [0.017, 8.71, 8.997], [-0.017, 5.422, 11.77], [3.513, 2.834, 6.031], [1.28, 1.212, 12.052], [8.984, 1.694, 11.584], [0.571, 7.324, 5.586], [4.574, 1.642, 6.404], [4.758, 7.742, 8.425], [4.962, 3.956, 11.202], [9.323, 1.403, 10.024], [5.698, 0.194, 9.924], [6.418, 4.211, 11.943], [0.358, 5.767, 6.026], [0.305, 3.505, 9.818], [0.742, 9.315, 10.277], [5.62, 6.753, 7.488], [9.351, 6.058, 8.551], [1.946, 5.625, 10.263], [8.823, 5.046, 9.688], [4.083, 9.208, 6.01], [4.412, 5.097, 10.196], [1.461, 6.071, 11.735], [9.804, 0.37, 7.244], [9.727, 7.378, 9.387], [4.896, 7.964, 5.286], [0.142, 5.61, 7.646], [4.504, 1.344, 8.009], [1.255, 1.866, 15.178], [7.626, 0.967, 12.0], [0.369, 1.413, 7.949], [4.37, 0.25, 5.587], [5.891, 3.702, 13.433], [9.456, 5.36, 5.29], [1.641, 7.651, 11.922], [3.315, 7.041, 8.592], [1.954, 9.115, 11.326], [4.998, 9.419, 10.624], [8.207, 6.273, 7.437], [3.06, 4.377, 6.345], [7.349, 2.369, 7.034], [2.646, 0.828, 16.321], [9.415, 4.935, 23.699], [5.918, 7.742, 23.754], [6.231, 1.432, 18.188], [0.668, 8.893, 23.323], [9.417, 10.185, 23.7], [7.665, 3.643, 23.328], [1.506, 1.393, 17.905], [0.667, 7.424, 21.933], [0.665, 4.899, 21.741], [2.415, 4.936, 23.694], [7.546, 2.837, 18.908], [7.808, 9.175, 13.812], [2.417, 1.06, 22.224], [4.988, 3.136, 18.527], [7.668, 8.892, 23.327], [5.913, 2.493, 23.755], [5.916, 1.056, 22.23], [0.666, 3.644, 23.322], [7.664, 2.172, 21.941], [3.936, 1.693, 14.793], [2.417, 6.31, 22.224], [7.599, 4.791, 19.47], [4.175, 10.149, 21.742], [6.227, 9.894, 17.507], [2.417, 7.746, 23.75], [4.172, 4.9, 21.743], [4.167, 3.643, 23.325], [6.742, 5.216, 17.669], [9.594, 4.004, 19.426], [3.039, 2.5, 18.769], [7.667, 7.422, 21.938], [1.864, 4.076, 18.827], [0.422, 5.929, 17.732], [7.666, 4.896, 21.744], [2.016, 5.214, 16.846], [0.61, 10.063, 19.468], [5.265, 4.253, 16.749], [4.169, 7.424, 21.936], [9.414, 1.057, 22.227], [2.616, 1.056, 20.146], [9.858, 8.548, 19.707], [4.916, 8.168, 19.016], [3.942, 5.532, 17.749], [7.666, 10.147, 21.745], [9.508, 2.244, 18.461], [5.916, 4.934, 23.702], [2.332, 6.35, 20.133], [5.755, 0.167, 14.905], [3.399, 5.147, 14.974], [0.665, 10.149, 21.74], [2.69, 3.27, 14.287], [9.42, 7.745, 23.75], [4.045, 9.989, 19.63], [4.17, 8.893, 23.325], [0.664, 2.172, 21.933], [0.56, 5.411, 19.571], [4.868, 7.754, 16.25], [4.042, 0.739, 17.883], [5.985, 5.872, 20.143], [5.918, 6.307, 22.228], [4.167, 2.174, 21.935], [9.416, 6.308, 22.226], [5.917, 10.183, 23.703], [2.418, 10.186, 23.693], [2.346, 5.465, 12.972], [2.414, 2.496, 23.748], [2.332, 9.118, 19.232], [4.197, 6.386, 19.493], [9.989, 2.814, 16.573], [9.417, 2.495, 23.752], [9.104, 6.355, 19.967], [8.897, 7.672, 19.444], [3.403, 7.376, 14.071], [6.133, 2.104, 13.772], [6.615, 10.476, 13.274], [-0.294, 10.196, 17.614], [5.704, 0.753, 19.979], [10.207, 1.121, 12.463], [3.146, 3.231, 16.634], [8.123, 9.058, 15.185], [9.828, 1.092, 20.019], [3.087, 6.069, 14.002], [5.378, 1.576, 15.042], [0.478, 2.915, 15.71], [8.203, 0.901, 17.529], [8.855, 10.078, 15.664], [9.086, -0.007, 16.962], [6.368, 8.154, 17.405], [1.006, 4.145, 15.28], [7.777, 7.837, 18.699], [2.264, 7.109, 16.36], [2.926, 9.529, 15.651], [5.818, 2.229, 16.23]]}, "run_times": ["melt and quench of 2 cells with the learned potential PET-MAD, 64 runs (166 atoms): 2,622 to 7,358 s each on 4 vCPUs (AMD EPYC, Intel Xeon).", "r²SCAN relaxation, 128 runs (166 atoms): 108 to 1,376 s each on 16 vCPUs (AMD EPYC, Intel Xeon).", "HSE06 single point, 4 runs (166 atoms): 600 to 848 s each on 16 vCPUs (AMD EPYC, Intel Xeon)."]}